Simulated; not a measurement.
{"formula": "La6CoRhPt2", "space_group": "R3", "property": "Bader charges", "method": {"name": "r²SCAN, with Bader's analysis of the density", "program": "our DFT code", "known_error": "In our tests on over 100 crystals, our DFT code's and VASP's mean charges of an element differed by 0.01 e in the median, and by about 0.3 e at most, in perchlorates, where our DFT code's match a calculation with all the electrons."}, "notes": ["A Bader charge is not an oxidation state: in a salt it's usually smaller, and in an alloy it also counts how the atoms share the space.", "Our own script averages the atoms' charges, and gives any maximum of the density on a bond between two like atoms of a non-metal or metalloid to those atoms.", "Electrons between the atoms, as in an electride, count as an atom's unless the density has a maximum there.", "The values leave out spin–orbit coupling.", "The remaining notes are on the crystal's structure and ground state.", "r²SCAN puts the magnetic metals Cr, Fe and Co too low in energy beside many of their compounds, so one that has been made can seem unstable, most of all where that element is among its competing phases."], "values": {"mean_charges_e": {"La": 1.15, "Co": -1.51, "Rh": -1.69, "Pt": -1.85}, "mean_basin_volumes_Å3": {"La": 28.6, "Co": 26.7, "Rh": 31.9, "Pt": 34.2}}, "structure": {"cell": {"a": 7.206, "c": 19.93}, "sites": [["La", "9b", 0.0032, 0.6612, 0], ["La", "9b", 0.0006, 0.3159, 0.8316], ["Co", "3a", 0, 0, 0.7436], ["Rh", "3a", 0, 0, 0.245], ["Pt", "3a", 0, 0, 0.0855], ["Pt", "3a", 0, 0, 0.5821]], "relaxed_in": "r²SCAN", "starting_structure": "a calculated one from the Alexandria database"}, "ground_state": {"method": "r²SCAN", "program": "our DFT code", "energy_above_hull_meV_per_atom": 101, "magnetic_order": "none"}, "run_times": {"this_property": ["Our DFT code, r²SCAN single point with Bader charges (10 atoms, 7×7×7 k-mesh): 23 s on 16 vCPUs (AMD EPYC)."]}}